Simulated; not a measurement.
{"formula": "CaMg4S5", "space_group": "C2/m", "property": "large polarons", "method": {"name": "r²SCAN, by Fröhlich's model and Feynman's solution of it, from the band masses, the Born charges and the vibrations at Γ", "program": "dft", "known_error": "In our tests on six simple semiconductors and halides, the electrons' coupling lay within 20% of the value that follows from measurements in five (listed by Devreese, arXiv:cond-mat/0004497) and was half of it in CuCl (whose measured phonon we took from memory), and holes, edges of d or f bands and compounds of Pb, Bi or Po weren't tested."}, "notes": ["Masses are in electron masses, at the polar phonons' energy from each band edge, and α is the Fröhlich coupling. The model leaves out short-range forces, which can trap a carrier whatever its α.", "Here k is in the reciprocal vectors of the cell that is given.", "The remaining notes are on the crystal's structure and ground state.", "The gap in r²SCAN is typically 20 to 30% too narrow, by our tests."], "values": {"electron_frohlich_coupling": 1.82, "electron_polaron_binding_meV": 87, "electron_polaron_mass_m_e": 0.78, "hole_frohlich_coupling": 2.43, "hole_polaron_binding_meV": 118, "hole_polaron_mass_m_e": 1.8, "mean_longitudinal_polar_phonon_meV": 47}, "structure": {"cell": {"a": 12.441, "b": 3.749, "c": 9.207, "beta": 119.47}, "sites": [["Ca", "2a", 0, 0, 0], ["Mg", "4i", 0.1991, 0, 0.7941], ["Mg", "4i", 0.4014, 0, 0.5979], ["S", "2c", 0, 0, 0.5], ["S", "4i", 0.2058, 0, 0.3109], ["S", "4i", 0.3936, 0, 0.1095]], "relaxed_in": "r²SCAN", "starting_structure": "a calculated one from the Alexandria database"}, "ground_state": {"method": "r²SCAN", "program": "dft", "energy_above_hull_meV_per_atom": 24, "magnetic_order": "none"}, "notes_on_the_results": {"notes": ["ε∞ is 4.89 and ε₀ is 15.1, and 1/ε∞ − 1/ε₀, as a mean over directions, is 0.138. The longitudinal polar modes that screen most lie between 40 and 49 meV.", "Electrons, at the zone-boundary point k = (1, 0, 0): the conductivity mass is 0.53, and α uses ⟨√m⟩² = 0.59. Summed over the polar modes, α is 1.82, and with a mean phonon of 47 meV the length √(ħ/2mω) is 11.7 Å. The polaron is bound by 87.3 meV, and its mass is 0.78. With the band's anisotropy, the coupling is taken to add to the polaron's mass as α = 2.09 would in a round band. By direction and band, the masses run from about 0.36 to 1.9 or more, so one mass stands for them only roughly. Another valley at the zone-boundary point k = (0.5, 0.5, 0), 0.10 eV further from the gap, is left out.", "Holes, at Γ: the conductivity mass is 1.1, and α uses ⟨√m⟩² = 1.1, over 3 bands. Summed over the polar modes, α is 2.43, and with a mean phonon of 47 meV the length √(ħ/2mω) is 8.8 Å. The polaron is bound by 118 meV, and its mass is 1.8. The bands' mixing, which is left out, would make the polaron heavier. By direction and band, the masses run from about 0.23 to 2.8 or more, so one mass stands for them only roughly."]}, "run_times": {"this_property": ["r²SCAN DFPT Γ-point phonons, permittivity and Born charges with their ground state (10 atoms, 54 k-points, further k-points of its own for the field's response): 22 s on 16 vCPUs (AMD EPYC).", "r²SCAN single point with band energies, 5 runs (10 atoms, 54 k-points): from 9 s (bands at 22 k-points) to 17 s (bands at 105 k-points) on 4 vCPUs, summing to 62 s.", "Together these used 10 vCPU-minutes."]}}